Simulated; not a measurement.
{"material": "amorphous SiO₂/largely crystalline HfO₂ with an oxide layer of Hg, at 3.6×10¹⁴ cations/cm²", "family": "thinner and thicker dipole layers between amorphous silica and largely crystalline hafnia", "design": {"dopant": "Hg", "codopant": null, "share": 50, "cations": 4}, "added_cations_1e14_per_cm2": {"Hg": 3.63}, "method": "Learned potentials made this structure. NEP89 quenched the two films, and PET-MAD relaxed them, and then, with every mass set to 25 u, melted the middle of the stack at 5000 K, held it at 3200 K for 4.5 ps, cooled it to 1400 K in 9 ps and then to 100 K, and relaxed it. r²SCAN at 500 eV (PAW, Γ point, dipole correction) then relaxed it for up to 12 steps, towards 0.12 eV/Å. Atoms tagged 0 stayed where the potentials put them, and those tagged 2 moved as one body. The undoped stacks' and crystalline oxides' values were calculated beforehand in the DFT code, with the same PAW files. A threshold shift is the vacuum step of a blank, which is the same stack with a layer of HfO₂, less this stack's. The blank's layer has as many cations as this one. What HSE06 adds to the blank is taken from a blank with eight. No cell was tested for whether bonds still join the silica to the hafnia.", "check_against_measurements": "At this dose the method failed its check. With La, Al and Y, mean shifts from the blank were 0.165 V off, where predicting no shift gives 0.166, though the three came out in the measured order. From the stack with no layer, which wasn't the check's zero, they were 0.05 V off. The measured values were interpolated or scaled from other doses, and the other elements and quantities are unchecked at this one. No measured shift was compared for Hg.", "limits": "There is no silicon channel, gate metal or fixed charge, and the layer was put at the interface by hand. The potentials have no explicit long-range electrostatics. PET-MAD's energies favour large dipoles more than r²SCAN's do, so it probably exaggerates differences between layers. The slab's free faces can set its gap. The melt's height is fixed by an assumed volume for each oxide, which the added thickness mostly repeats.", "note": "This is one small glass. Its step scatters from glass to glass by 0.6 to 1.2 V, depending on the layer, so only the mean of many is a prediction. A state's shares are as the DFT code divides it among the atoms, and another division would give other shares.", "zero_of_the_shifts": "The blank only adds HfO₂ to HfO₂, which should shift nothing, yet its vacuum step lies 0.21 ± 0.05 V from that of the stack with no layer, for an unknown cause. So the zero of these shifts is unsure by about that much, and those from the blank were mostly more negative than the measured ones.", "threshold_shift_of_all_cells_V": {"mean": -0.625, "standard_error": 0.087, "cells": 96, "mean_from_the_stack_with_no_layer": -0.365}, "r2SCAN": {"vacuum_step_hafnia_less_silica_eV": -1.229, "slab_gap_eV": 0.96, "highest_filled_state_shares": {"O": 0.93, "Si": 0.0, "Hf": 0.05, "Hg": 0.02}, "lowest_empty_state_shares": {"O": 0.95, "Si": 0.0, "Hf": 0.05, "Hg": 0.0}, "threshold_shift_V": -0.1, "largest_force_left_eV_per_angstrom": 2.685, "dopants": {"Hg": {"effective_coordination_number": 1.71, "oxygen_bond_angstrom": 2.089, "share_of_its_oxygens_on_Si": 0.43, "share_of_its_oxygens_on_Hf": 0.71}}, "Si_O_Si_bridges": 46, "oxygens_on_one_Si": 5, "O_O_bonds": 0}, "structure_from_the_learned_potentials": {"cell_angstrom": [10.5, 10.5, 28.0], "elements": "O Si O O Si O O O Si O O O Si Si O O Si O O Si Si Si O O O O O O O Si Si O O Si O Si Si O Si O O O O O O O Si O O Si O Si O Si O Si O O O Si O O O Si O O Si Si O O O O O O Hf O O Hf O Hf O Hf O O Hf O O O O O O Hf O O Hf Hf O O Hf O Hf O O O O O O Hf Hf Hf O Hf O Hf Hf O Hf O O O O Hf O O O Hf Hf O O Hf O O O Hf O O Hf O O O Hf O O O O Hg Hg Hg Hg O O O", "tags": "11101001111001111000000001101101110011010000100011111010011010010000101122212222121121212211212111112211211111222112112211221221122212111222122111111111", "positions_angstrom": [[0.962, 7.314, 14.169], [9.005, 9.956, 12.14], [6.002, 6.204, 9.201], [5.727, 4.44, 7.423], [2.97, 8.022, 11.246], [9.86, 3.636, 6.023], [4.069, 10.345, 7.762], [7.974, 7.554, 10.608], [0.633, 1.698, 11.898], [6.825, 3.786, 9.714], [7.428, 6.506, 12.99], [3.89, 1.062, 5.42], [5.192, 7.603, 6.208], [6.511, 1.158, 12.63], [0.885, 4.926, 10.118], [3.256, 5.697, 9.15], [1.692, 6.117, 9.363], [2.062, 2.992, 5.772], [9.553, 6.292, 6.181], [6.739, 4.906, 8.581], [4.602, 10.347, 6.217], [10.162, 10.208, 6.649], [0.714, 2.523, 7.96], [4.682, 3.587, 5.335], [3.867, 2.398, 7.678], [1.353, 9.761, 15.148], [2.191, 1.47, 12.372], [0.279, 1.008, 5.852], [8.73, 2.05, 9.201], [8.5, 8.652, 9.509], [3.622, 2.554, 6.058], [1.713, 7.469, 10.307], [6.766, 2.041, 13.93], [8.614, 7.063, 12.036], [6.201, 0.14, 6.384], [4.479, 6.776, 9.051], [2.132, 6.259, 13.784], [0.663, 1.431, 10.308], [4.22, 1.172, 8.704], [3.476, 1.168, 10.105], [7.399, 4.626, 5.447], [4.439, 8.884, 5.51], [8.222, 4.952, 7.894], [5.248, 6.187, 5.413], [5.873, 1.42, 9.039], [1.017, 6.368, 7.889], [5.783, 4.693, 5.831], [9.318, 7.638, 8.517], [1.698, 5.187, 12.607], [0.462, 4.797, 11.694], [2.922, 9.607, 11.576], [3.421, 0.633, 11.658], [10.087, 0.616, 12.552], [8.778, 4.847, 6.348], [4.9, 0.795, 12.352], [7.301, 9.563, 6.887], [8.658, 9.953, 6.108], [0.098, 3.234, 12.07], [3.061, 7.247, 12.629], [10.303, 7.266, 7.273], [7.128, 1.851, 11.306], [10.142, 0.188, 8.203], [4.367, 7.405, 7.578], [7.156, 2.197, 9.739], [7.586, 9.566, 8.49], [0.325, 8.695, 6.619], [10.347, 1.604, 8.971], [0.586, 2.57, 6.344], [9.696, 5.83, 11.882], [6.732, 8.081, 6.484], [9.096, 9.805, 10.509], [4.278, 7.828, 10.263], [8.752, 9.438, 20.65], [5.253, 6.715, 20.85], [1.754, 8.189, 22.235], [8.563, 1.452, 17.072], [3.495, 1.793, 22.659], [10.5, 0.353, 21.129], [5.246, 4.186, 20.653], [10.5, 5.602, 21.136], [1.546, 5.11, 15.122], [5.255, 8.188, 22.24], [4.883, 6.448, 17.246], [9.621, 6.411, 16.367], [7.001, 0.351, 21.136], [1.088, 2.744, 16.804], [6.999, 1.791, 22.664], [3.511, 1.57, 18.875], [0.003, 9.484, 22.602], [1.751, 6.714, 20.847], [6.86, 5.753, 19.009], [8.747, 6.329, 18.192], [1.75, 1.465, 20.843], [9.027, 3.495, 15.1], [8.747, 2.938, 22.24], [1.53, 7.788, 18.856], [3.471, 7.859, 19.221], [7.497, 10.31, 12.706], [7.17, 2.501, 15.909], [3.557, 5.023, 19.103], [1.747, 2.937, 22.236], [7.006, 9.484, 22.612], [9.021, 9.37, 15.962], [5.658, 1.301, 16.319], [3.502, 7.045, 22.659], [6.424, 4.278, 16.28], [6.558, 2.763, 18.462], [5.473, 4.431, 18.101], [0.342, 8.229, 15.817], [3.019, 5.6, 16.641], [10.499, 1.79, 22.66], [3.501, 5.602, 21.134], [8.752, 6.715, 20.848], [2.195, 3.3, 18.633], [0.012, 4.418, 16.256], [8.75, 1.468, 20.847], [5.352, 0.961, 18.185], [1.397, 4.961, 17.7], [3.505, 9.487, 22.611], [0.004, 7.042, 22.664], [10.034, 0.56, 19.036], [8.96, 2.47, 18.836], [5.258, 9.435, 20.654], [5.251, 1.464, 20.85], [5.169, 9.507, 17.732], [8.754, 8.188, 22.237], [7.0, 5.6, 21.138], [10.484, 6.448, 19.176], [0.273, 2.948, 19.216], [3.5, 0.351, 21.133], [6.99, 4.233, 22.614], [1.757, 9.436, 20.65], [7.669, 8.095, 18.199], [5.247, 2.939, 22.239], [7.15, 0.308, 19.062], [0.058, 8.813, 17.924], [5.362, 7.827, 18.622], [8.741, 4.187, 20.656], [7.004, 7.041, 22.665], [1.747, 4.186, 20.653], [8.763, 9.91, 17.994], [10.492, 4.233, 22.61], [3.496, 4.236, 22.611], [1.968, 7.431, 16.938], [3.775, 3.771, 17.064], [8.076, 4.953, 14.094], [7.198, 8.815, 15.134], [5.08, 7.583, 14.554], [1.201, 0.98, 15.984], [9.274, 8.435, 12.693], [3.556, 6.164, 14.699], [9.009, 4.29, 17.779]]}, "structure_after_r2SCAN": {"cell_angstrom": [10.5, 10.5, 28.0], "elements": "O Si O O Si O O O Si O O O Si Si O O Si O O Si Si Si O O O O O O O Si Si O O Si O Si Si O Si O O O O O O O Si O O Si O Si O Si O Si O O O Si O O O Si O O Si Si O O O O O O Hf O O Hf O Hf O Hf O O Hf O O O O O O Hf O O Hf Hf O O Hf O Hf O O O O O O Hf Hf Hf O Hf O Hf Hf O Hf O O O O Hf O O O Hf Hf O O Hf O O O Hf O O Hf O O O Hf O O O O Hg Hg Hg Hg O O O", "tags": "11101001111001111000000001101101110011010000100011111010011010010000101122212222121121212211212111112211211111222112112211221221122212111222122111111111", "positions_angstrom": [[0.877, 7.104, 14.098], [8.998, 9.919, 12.112], [6.003, 6.205, 9.208], [5.727, 4.44, 7.423], [2.932, 7.975, 11.246], [9.86, 3.636, 6.023], [4.069, 10.345, 7.762], [7.978, 7.536, 10.616], [0.607, 1.669, 11.902], [6.825, 3.782, 9.718], [7.556, 6.413, 13.019], [3.89, 1.062, 5.42], [5.192, 7.603, 6.208], [6.459, 1.048, 12.529], [0.917, 4.834, 10.057], [3.27, 5.676, 9.133], [1.701, 6.064, 9.338], [2.062, 2.992, 5.772], [9.553, 6.292, 6.181], [6.739, 4.906, 8.581], [4.602, 10.347, 6.217], [10.162, 10.208, 6.649], [0.714, 2.523, 7.96], [4.682, 3.587, 5.335], [3.867, 2.398, 7.678], [1.439, 9.424, 15.223], [2.162, 1.42, 12.37], [0.279, 1.008, 5.852], [8.731, 2.057, 9.181], [8.493, 8.637, 9.502], [3.622, 2.554, 6.058], [1.688, 7.376, 10.338], [6.647, 1.955, 13.822], [8.676, 7.032, 12.01], [6.201, 0.14, 6.384], [4.479, 6.776, 9.051], [2.101, 6.126, 13.744], [0.646, 1.411, 10.315], [4.22, 1.172, 8.704], [3.448, 1.162, 10.091], [7.399, 4.626, 5.447], [4.439, 8.884, 5.51], [8.222, 4.952, 7.894], [5.248, 6.187, 5.413], [5.865, 1.423, 9.017], [1.017, 6.368, 7.889], [5.783, 4.693, 5.831], [9.318, 7.638, 8.517], [1.756, 5.1, 12.52], [0.486, 4.744, 11.628], [2.816, 9.565, 11.524], [3.365, 0.578, 11.616], [10.049, 0.596, 12.558], [8.778, 4.847, 6.348], [4.865, 0.657, 12.275], [7.301, 9.563, 6.887], [8.658, 9.953, 6.108], [0.073, 3.21, 12.063], [3.065, 7.22, 12.665], [10.303, 7.266, 7.273], [7.117, 1.777, 11.256], [10.142, 0.188, 8.203], [4.367, 7.405, 7.578], [7.155, 2.191, 9.705], [7.586, 9.566, 8.49], [0.325, 8.695, 6.619], [10.347, 1.604, 8.971], [0.586, 2.57, 6.344], [9.766, 5.822, 11.798], [6.732, 8.081, 6.484], [9.114, 9.782, 10.492], [4.254, 7.808, 10.278], [8.755, 9.05, 20.596], [5.256, 6.327, 20.796], [1.757, 7.801, 22.182], [8.51, 1.173, 16.979], [3.498, 1.405, 22.605], [10.502, -0.036, 21.075], [5.249, 3.797, 20.599], [10.503, 5.213, 21.082], [1.506, 4.778, 15.089], [5.258, 7.8, 22.186], [4.82, 6.075, 17.249], [9.604, 6.085, 16.377], [7.004, -0.037, 21.083], [0.989, 2.383, 16.893], [7.002, 1.402, 22.61], [3.532, 1.234, 18.791], [0.006, 9.096, 22.549], [1.754, 6.326, 20.794], [6.838, 5.448, 18.945], [8.73, 5.993, 18.176], [1.752, 1.077, 20.79], [8.966, 3.276, 15.04], [8.75, 2.549, 22.186], [1.509, 7.47, 18.864], [3.458, 7.489, 19.189], [7.469, 10.225, 12.657], [7.13, 2.261, 15.72], [3.514, 4.618, 19.09], [1.75, 2.549, 22.183], [7.009, 9.096, 22.559], [8.992, 9.006, 15.91], [5.664, 1.046, 16.316], [3.505, 6.657, 22.605], [6.392, 3.946, 16.27], [6.578, 2.497, 18.557], [5.406, 4.13, 18.025], [0.35, 7.905, 15.765], [2.946, 5.264, 16.547], [10.502, 1.402, 22.606], [3.504, 5.214, 21.08], [8.755, 6.327, 20.795], [2.254, 2.935, 18.558], [0.02, 4.103, 16.186], [8.753, 1.08, 20.793], [5.358, 0.632, 18.139], [1.344, 4.566, 17.7], [3.508, 9.099, 22.557], [0.007, 6.654, 22.61], [10.256, 0.369, 18.884], [8.57, 2.169, 18.742], [5.261, 9.047, 20.6], [5.254, 1.076, 20.796], [5.187, 9.181, 17.754], [8.757, 7.8, 22.183], [7.003, 5.212, 21.084], [10.484, 6.117, 19.129], [0.17, 2.106, 19.416], [3.503, -0.037, 21.08], [6.993, 3.845, 22.56], [1.76, 9.048, 20.596], [7.706, 7.813, 18.134], [5.25, 2.551, 22.185], [7.268, 0.084, 18.977], [0.048, 8.579, 17.982], [5.33, 7.453, 18.6], [8.744, 3.799, 20.602], [7.007, 6.653, 22.611], [1.75, 3.798, 20.6], [8.762, 9.561, 17.854], [10.495, 3.845, 22.556], [3.499, 3.848, 22.557], [1.888, 7.067, 16.956], [3.687, 3.426, 17.021], [8.197, 4.752, 13.944], [7.113, 8.64, 14.953], [4.912, 7.594, 14.222], [1.258, 0.614, 16.1], [9.304, 8.411, 12.68], [3.489, 6.002, 14.676], [9.097, 3.91, 17.864]]}, "run_times": ["melt and quench of 2 cells with the learned potential PET-MAD, 64 runs (152 atoms): 1,968 to 5,319 s each on 4 vCPUs (AMD EPYC, Intel Xeon).", "r²SCAN relaxation, 122 runs (152 atoms): 125 to 1,780 s each on 16 vCPUs (AMD EPYC, Intel Xeon).", "HSE06 single point, 4 runs (152 atoms): 335 to 426 s each on 16 vCPUs (AMD EPYC)."]}